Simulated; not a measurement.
{"formula": "AlP", "space_group": "F-43m", "property": "point defect", "of": {"defect": "Tm on Al's site"}, "method": {"name": "HSE06 supercell at one k-point, with the atoms relaxed from where r²SCAN left them after a search in PBEsol, and corrected for its size, with the 4f electrons of Tm held in the core, as many as Tm³⁺ has", "program": "VASP 6.6.1, with our DFT code for the band gap and the permittivities, and pydefect 0.10.1 for the correction", "known_error": "This sort of defect wasn't checked systematically, but donors' levels deeper than 0.1 eV were 0.3 eV from measured ones on average, and anion vacancies' 0.5 eV; any level at which the 4f shell of Tm gains or loses an electron is missing, and so is any charge that needs one; those tests had no relaxation in the hybrid."}, "notes": ["The 4f electrons of Tm are held in the core, so any band edge, level or trapping that they would bring is left out.", "An electron that might trap itself beside it wasn't sought. Only the nearest neighbours are listed, so longer bonds may be left out.", "The remaining notes are on the crystal's structure and ground state.", "The gap in r²SCAN is typically 20 to 30% too narrow, by our tests."], "caution": "Some of these results are doubtful; see the notes after them.", "structure": {"cell": {"a": 5.479}, "sites": [["Al", "4a", 0, 0, 0], ["P", "4c", 0.25, 0.25, 0.25]], "relaxed_in": "r²SCAN", "starting_structure": "a measured one from the Crystallography Open Database"}, "values": {"host_band_gap_eV": 2.29, "stable_charges": null, "transition_levels": [{"charges": "+1/0", "above_valence_band_eV": null, "below_conduction_band_eV": null}]}, "ground_state": {"method": "r²SCAN", "program": "our DFT code", "energy_above_hull_meV_per_atom": 0, "magnetic_order": "none"}, "notes_on_the_results": {"notes": ["Charges from +2 to −2 were calculated, in a supercell of 54 atoms whose images lie 11.6 Å apart. There, at one mean-value k-point, away from Γ, VASP relaxed 13 defect structures with PBEsol, and then, with r²SCAN, the best at each charge that the defect held. A relaxation stops, often at its first step in the second functional, once it is predicted to gain under 4 meV more in the first or 8 meV in the second, and that gain is counted. One that runs out of steps may have up to 50 meV left. The size correction (after Kumagai and Oba) uses a static permittivity of 9.5.", "VASP then relaxed the perfect cell and six of the defect's structures in HSE06, on the same lattice. The perfect cell's atoms hardly moved. The valence-band top is the perfect cell's highest level, moved by r²SCAN's step from its k-point to the true top, and the gap of 2.3 eV is HSE06's by our DFT code.", "A carrier is widely spread in the hybrid. In so small a cell its exchange with itself and the size correction then make its level too deep, so that isn't settled.", "With r²SCAN, VASP also ran the states that are stable or nearly so in a larger supercell, of 128 atoms whose images lie 15.5 Å apart, but at a charge of +1, a carrier that was held in the first cell didn't stay localised there. So they all keep the first cell's energies, of which that state's is less sure than usual.", "As the Fermi level rises through the gap, the defect's charge seems to go from +1 to 0. (+1/0) isn't settled, and came out 0.07 eV above the valence-band top and 2.22 eV below the conduction-band bottom. No negative state was found to be stable in the gap.", "Counting from the valence-band top, the study from r²SCAN's energies, in the same gap, has (+1/0) at 0.17 eV. That study's energy at a charge of +1 isn't plain r²SCAN's, whose self-interaction tends to spread a carrier. The trapped hole's energy is taken from its orbital, as calculated in the same structure without that carrier. Not all of that study's levels are settled.", "At a charge of 0, it has 4 P at 2.59 to 2.62 Å, where Al had 4 P at 2.37 Å. At a charge of +1, with one unpaired electron and 79% of the atoms' spin on one Tm and three P, it has 4 P at 2.62 to 2.65 Å, where Al had 4 P at 2.37 Å, and lies 0.5 Å off the site.", "The defect's own relaxation in HSE06 gained 0.00 eV at +1, 0.00 eV at 0, 0.00 eV at −1 and 0.01 eV at −2. At a charge of +1 a carrier has a wide orbital, which in so small a cell gains up to 0.12 eV too much by exchange with itself, so it may be bound that much less.", "These further numbers aren't settled. A state at a charge of +2 isn't counted, since a carrier is held only weakly or loosely, and a distortion that wasn't calculated might trap it. If it is counted, then by HSE06's own states, at +2, +1, 0, −1 and −2, the uncounted state at a charge of +2 misses being stable by 0.12 eV."]}, "run_times": {"this_property": ["Our DFT code, r²SCAN single point (2 atoms, 6×6×6 k-mesh): 3 s on 4 vCPUs (Intel Xeon).", "Our DFT code, HSE06 single point with band energies (2 atoms, 6×6×6 k-mesh, bands at 2 k-points): 7 s on 16 vCPUs (Intel Xeon).", "Our DFT code, r²SCAN single point with band energies (2 atoms, 432 k-points, bands at 4 k-points): 3 s on 4 vCPUs (Intel Xeon).", "Our DFT code, r²SCAN DFPT Γ-point phonons, permittivity and Born charges with their ground state (2 atoms, 6×6×6 k-mesh, 6×6×6 k-mesh for the density and further k-points of its own for the field's response): 7 s on 4 vCPUs (Intel Xeon).", "pydefect, finite-size charge corrections, 27 runs: 2 to 3 s each on 4 vCPUs, summing to 58 s.", "Its runs, timed or not, include those on the perfect crystal, and the semilocal search for the defect's structures."]}}